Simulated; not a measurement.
{"formula": "Ti3TaMn", "space_group": "C2/m", "property": "Bader charges", "method": {"name": "r²SCAN, with Bader's analysis of the density", "program": "our DFT code", "known_error": "In our tests on over 100 crystals, our DFT code's and VASP's mean charges of an element differed by 0.01 e in the median, and by about 0.3 e at most, in perchlorates, where our DFT code's match a calculation with all the electrons."}, "notes": ["Sites are numbered by element in the order of the structure's list, and are given only where an element's atoms differ by 0.05 e or more.", "A Bader charge is not an oxidation state: in a salt it's usually smaller, and in an alloy it also counts how the atoms share the space.", "Our own script averages the atoms' charges, and gives any maximum of the density on a bond between two like atoms of a non-metal or metalloid to those atoms.", "Electrons between the atoms, as in an electride, count as an atom's unless the density has a maximum there.", "The values leave out spin–orbit coupling."], "structure": {"cell": {"a": 10.286, "b": 3.035, "c": 10.085, "beta": 91.43}, "sites": [["Ti", "4i", 0.038, 0, 0.1871], ["Ti", "4i", 0.1353, 0, 0.461], ["Ti", "4i", 0.3628, 0, 0.0334], ["Ta", "4i", 0.2388, 0, 0.7434], ["Mn", "4i", 0.445, 0, 0.3571]], "relaxed_in": "r²SCAN", "starting_structure": "a calculated one from the Alexandria database"}, "values": {"mean_charges_e": {"Ti": 0.7, "Ta": -0.82, "Mn": -1.28}, "charges_of_unlike_sites_e": {"Ti1": 0.68, "Ti2": 1.03, "Ti3": 0.4}, "mean_basin_volumes_Å3": {"Ti": 13.0, "Ta": 22.7, "Mn": 17.0}}, "ground_state": {"method": "r²SCAN", "program": "our DFT code", "energy_above_hull_meV_per_atom": 43, "magnetic_order": "none"}, "run_times": {"this_property": ["Our DFT code, r²SCAN single point with Bader charges (10 atoms, 648 k-points): 31 s on 16 vCPUs (AMD EPYC)."]}}